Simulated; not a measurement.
{"formula": "Mg16WAl12", "space_group": "R3m", "property": "relaxed structure and formation energy", "method": {"name": "r²SCAN", "program": "dft", "known_error": "On alloys and other crystals with few anions or none in our tests, it missed measured formation enthalpies by 0.05 eV per atom and volumes by 1.5% on average. Its competing phases and elements may have used any of our builds. Put on one zero, their energies agreed within 0.13 meV per atom in nine of ten, but about one magnetic run in fifty ended in another state."}, "notes": ["A learned potential took the relaxation's first steps, and DFT finished it. No distortion of lower symmetry was looked for, except any that an order of spins or orbitals brings, so the crystal may be unstable against one.", "The values with spin–orbit coupling rest on a further run, with no atom moved. All the others leave it out.", "The hull is built from a list of measured and predicted phases of these elements, in the same method. Most of those were relaxed by a learned potential and then loosely by DFT, which in a few left the potential's cell as it was.", "In our tests the cohesive energies of 22 transition metals missed by 0.4 eV per atom on average, and a compound carries its elements' errors in proportion.", "The states at the Fermi level are averaged over about 0.1 eV.", "A label such as Mg1 counts that element's sites, in the structure's order.", "The formation energy is relative to hcp Mg, bcc W and fcc Al.", "Our list of phases has no other structure of this formula, so none was compared.", "The relaxed crystal is itself among the listed phases, one from the Materials Project."], "structure": {"cell": {"a": 14.403, "c": 9.327}, "sites": [["Mg", "3a", 0, 0, 0], ["Mg", "9b", 0.0938, 0.9062, 0.4978], ["Mg", "9b", 0.1195, 0.8805, 0.895], ["Mg", "9b", 0.2021, 0.7979, 0.1238], ["Mg", "18c", 0.041, 0.3596, 0.3696], ["W", "3a", 0, 0, 0.2944], ["Al", "9b", 0.2063, 0.7937, 0.6138], ["Al", "9b", 0.27, 0.73, 0.386], ["Al", "18c", 0.0008, 0.1816, 0.1917]], "relaxed_in": "r²SCAN", "before_relaxation": {"source": "a calculated one from the Alexandria database", "space_group": "R3m", "cell": {"a": 14.514, "c": 9.371}, "sites": [["Mg", "3a", 0, 0, 0], ["Mg", "9b", 0.0935, 0.9065, 0.4988], ["Mg", "9b", 0.1187, 0.8813, 0.8978], ["Mg", "9b", 0.2018, 0.7982, 0.1268], ["Mg", "18c", 0.0411, 0.3595, 0.3714], ["W", "3a", 0, 0, 0.2955], ["Al", "9b", 0.2056, 0.7944, 0.6151], ["Al", "9b", 0.2701, 0.7299, 0.3882], ["Al", "18c", 0.0005, 0.1817, 0.1927]]}}, "values": {"formation_energy_eV_per_atom": 0.036, "energy_above_hull_meV_per_atom": 84, "cohesive_energy_eV_per_atom": 2.67, "band_gap_eV": 0.0, "states_at_fermi_level_per_eV_per_atom": 0.35, "unenhanced_sommerfeld_coefficient_mJ_per_K2_per_mol_of_atoms": 0.83, "density_g_per_cm3": 2.67, "volume_Å3_per_atom": 19.26, "magnetic_order": "none", "formation_energy_with_spin_orbit_eV_per_atom": 0.038, "band_gap_with_spin_orbit_eV": 0.0, "states_at_fermi_level_with_spin_orbit_per_eV_per_atom": 0.36, "dimensions_of_bonding": 3, "is_polar": true, "nearest_neighbours_Å": {"Al–Al": 2.59, "Mg–W": 2.75, "Mg–Al": 2.86, "Mg–Mg": 2.95}, "neighbours": {"Mg1": "1 W at 2.75 Å, 12 Al (3 at 3.06, 6 at 3.16 and 3 at 3.21 Å) and 3 Mg at 3.14 Å", "Mg2": "5 Al (2 at 2.92, 1 at 3.01 and 2 at 3.14 Å), 6 Mg (2 at 2.95, 2 at 3.17 and 2 at 3.28 Å) and 1 W at 3.01 Å", "Mg3": "6 Mg at 2.96 to 3.45 Å and 9 Al at 3.06 to 3.40 Å", "Mg4": "7 Mg at 2.95 to 3.09 Å and 5 Al (3 at 2.98 and 2 at 3.13 Å)", "Mg5": "5 Al at 2.86 to 3.10 Å and 8 Mg at 3.00 to 3.45 Å", "W": "4 Mg (1 at 2.75 and 3 at 3.01 Å) and 6 Al at 2.78 Å", "Al1": "3 Al (1 at 2.65 and 2 at 2.79 Å) and 9 Mg at 2.88 to 3.40 Å [distorted icosahedron]", "Al2": "3 Al (1 at 2.65 and 2 at 2.74 Å) and 8 Mg at 2.92 to 3.06 Å", "Al3": "3 Al (1 at 2.59, 1 at 2.63 and 1 at 2.79 Å), 1 W at 2.78 Å and 8 Mg at 2.86 to 3.36 Å"}, "lowest_mixture_of_other_formulas": [{"formula": "Mg3Al2", "space_group": "P4_132", "share_of_atoms": 0.603, "formation_energy_eV_per_atom": -0.018, "structure_is_from": "OQMD"}, {"formula": "WAl5", "space_group": "P6_322", "share_of_atoms": 0.207, "formation_energy_eV_per_atom": -0.18, "structure_is_from": "the Materials Project"}, {"formula": "Mg", "share_of_atoms": 0.19}], "energy_above_that_mixture_meV_per_atom": 84}, "notes_on_the_results": {"notes": ["No lower state came from starting with parallel or opposed spins."]}, "run_times": {"relaxation_and_ground_state": ["The learned potential PET-MAD, first guess at the structure, which DFT may not use (29 atoms): 20 s on 4 vCPUs (AMD EPYC).", "r²SCAN single point, 2 runs (29 atoms): 22 s (4×4×4 k-mesh, light settings) and 61 s (3×3×3 k-mesh, spin-polarised) on 4 vCPUs (Intel Xeon).", "r²SCAN single point, 5 runs: from 13 s (29 atoms, 4×4×4 k-mesh, spin-polarised, light settings) to 53 s (58 atoms, 32 k-points, spin-polarised, light settings) on 16 vCPUs (Intel Xeon), summing to 2.5 min.", "r²SCAN relaxation (29 atoms, 80 k-points, 6 steps): 28 s on 16 vCPUs (Intel Xeon).", "r²SCAN single point with band energies (29 atoms, 5×5×5 k-mesh, bands at 66 k-points): 31 s on 16 vCPUs (Intel Xeon).", "r²SCAN single point with density of states (29 atoms, 32 k-points, 256-point k-mesh for the density of states): 32 s on 16 vCPUs (Intel Xeon).", "r²SCAN+SOC single point with density of states (29 atoms, 32 k-points, 256-point k-mesh for the density of states): 2.0 min on 16 vCPUs (Intel Xeon).", "Together these used 1.7 vCPU-hours."]}}